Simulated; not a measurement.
{"formula": "Ba2Fe2O5", "space_group": "C2/c", "property": "band gap", "method": {"name": "HSE06, without phonons or spin–orbit coupling", "program": "dft", "known_error": "In our tests on 44 magnetic insulators of 3d metals, HSE06 missed the measured gap, mostly an edge of absorption, by 0.7 eV on average, and was usually too wide."}, "notes": ["HSE06's band edges were sought on its k-mesh, at points where the ground state's bands lie at or near their edges, and where its own levels pointed to a narrower gap. So a place that symmetry doesn't fix is usually taken from those bands, and is only rough.", "Excitations within a partly filled d shell can absorb light far below this gap.", "Coordinates of k are in the reciprocal axes of the conventional cell.", "The remaining notes are on the crystal's structure and ground state.", "r²SCAN+U can choose the wrong magnetic order, or give one to a crystal that really has none."], "caution": "The crystal's structure or ground state is in some doubt; see the notes after the results.", "structure": {"cell": {"a": 8.567, "b": 8.28, "c": 8.239, "beta": 91.08}, "sites": [["Ba", "8f", 0.2357, 0.4654, 0.7002], ["Fe", "8f", 0.0294, 0.2233, 0.975], ["O", "4a", 0, 0, 0], ["O", "4c", 0.25, 0.25, 0], ["O", "4e", 0, 0.7414, 0.25], ["O", "8f", 0.106, 0.347, 0.4147]], "relaxed_in": "r²SCAN+U (U = 2.5 eV on Fe)", "starting_structure": "a calculated one from the Open Quantum Materials Database"}, "values": {"band_gap_eV": 4.38, "gap_type": "indirect", "valence_top_at": "zone-boundary point k = (0.5, 0.5, −0.5)", "conduction_bottom_at": "near k = (0, 0.83, 0)", "least_direct_gap_eV": 4.44, "least_direct_gap_at": "near k = (0.56, 0.04, −0.48)", "sizes_of_the_largest_moments_within_atomic_spheres_μB": {"Fe": 3.63, "O": 0.26}}, "measured": ["Measured on BaFeO2.5 (monoclinic vacancy-ordered perovskite, P21/c): ordered moment 4.2 μB (for Fe, 300 K, neutron powder diffraction).", "Measured on BaFeO2.5 (monoclinic vacancy-ordered perovskite, P21/c): ordered moment 3.8 μB (for Fe, 300 K, neutron powder diffraction)."], "ground_state": {"method": "r²SCAN+U", "program": "dft", "energy_above_hull_meV_per_atom": 21, "band_gap_eV": 3.25, "magnetic_order": "antiferromagnetic"}, "notes_on_the_results": {"notes": ["The remaining notes are on the crystal's structure and ground state.", "The crystal lies 21 meV per atom above another structure of this formula, one from the Materials Project in space group P2_1/c."]}, "run_times": {"this_property": ["HSE06 single point with band energies (18 atoms, 30 k-points, bands at 6 k-points, spin-polarised): 48 s on 16 vCPUs (AMD EPYC)."]}}